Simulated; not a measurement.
{"formula": "Na5Tm4Si4O16F", "space_group": "I-4", "property": "piezoelectric response", "method": {"name": "r²SCAN, from the Berry phases and stresses of strained cells, the Born charges and the vibrations at Γ, at 0 K", "program": "our DFT code", "known_error": "In our tests of r²SCAN on three crystals like wurtzite, d₃₃ was 2 to 20% from the measured one, and a soft crystal's coefficients, or those whose electrons' and atoms' parts largely cancel, can be much further off; none of those tests used our PAW files with 4f in the core."}, "notes": ["The coefficients are the independent ones of one domain, in Voigt's notation, with x along a and y in the plane of a and b. e is for a held strain, and d for a free crystal. Both change sign in the inverted crystal.", "The remaining notes are on the crystal's structure and ground state.", "Tm is calculated as trivalent, with its 4f electrons held in the core, so their moment and levels are left out. Its PAW file is pslibrary's, regenerated with an added f projector that was set by agreement with VASP.", "Tm's empty 4f level may really lie below the conduction band, and narrow the gap.", "The gap in r²SCAN is usually too narrow, unless a real 4f level lies inside it."], "values": {"largest_longitudinal_e_C_per_m2": 0.16, "largest_longitudinal_d_pC_per_N": 1.6, "largest_shear_d_pC_per_N": 7.0, "size_of_hydrostatic_d_pC_per_N": 0.0, "largest_longitudinal_g_mV_m_per_N": 15.9, "largest_thickness_coupling_k2_percent": 0.1, "largest_shear_thickness_coupling_k2_percent": 0.6, "largest_clamped_film_e31f_C_per_m2": 0.37, "largest_harvesting_figure_GPa": 1.2, "e_C_per_m2": {"e14": -0.07, "e15": -0.01, "e31": -0.35, "e36": -0.05}, "d_pC_per_N": {"d14": -1.2, "d15": -0.1, "d31": -3.4, "d36": -2.1}, "elastic_constants_GPa": {"C11": 201, "C12": 90.5, "C13": 76.7, "C33": 240, "C44": 58.0, "C66": 54.7, "C16": -9.4}}, "structure": {"cell": {"a": 11.402, "c": 5.354}, "sites": [["Na", "2a", 0, 0, 0], ["Na", "8g", 0.0894, 0.3949, 0.4917], ["Tm", "8g", 0.115, 0.8187, 0.4755], ["Si", "8g", 0.1045, 0.2468, 0.9883], ["O", "8g", 0.0329, 0.205, 0.7405], ["O", "8g", 0.0489, 0.1851, 0.2347], ["O", "8g", 0.1112, 0.3886, 0.0151], ["O", "8g", 0.204, 0.7617, 0.0724], ["F", "2b", 0, 0, 0.5]], "relaxed_in": "r²SCAN", "starting_structure": "a calculated one from the Materials Project"}, "ground_state": {"method": "r²SCAN", "program": "our DFT code", "energy_above_hull_meV_per_atom": 7, "magnetic_order_without_4f_moments": "none"}, "notes_on_the_results": {"notes": ["The longitudinal e is largest in size along (x, y, z) = (−0.19, 0.79, 0.58), at +0.16 C/m². Of that, −0.03 comes from the electrons with the atoms held, and +0.19 from the atoms' shifts, to which the vibration at 180 cm⁻¹ (57% O and 28% Na, by kinetic energy) gives +0.13.", "A plate's most nearly longitudinal thickness vibration has a coupling k² of up to 0.1%, with the plate's normal along (x, y, z) = (−0.21, 0.83, 0.52). Along it, the static permittivity with the cell held is 11.0, and the stiffness against stretching is 196 GPa. A shear thickness vibration's k² is up to 0.6%, with the normal along (x, y, z) = (0.42, 0.62, 0.66). Its motion is along (x, y, z) = (0.88, −0.47, −0.09), with an e of 0.18 C/m² in size and a stiffness at zero field of 52.4 GPa. The static permittivity along that normal is 11.9.", "In a film that its substrate holds in the plane, the transverse coefficient e₃₁,f, which is the charge on its faces for a stretch in the plane, is up to 0.37 C/m² in size, with the film's normal along (x, y, z) = (−0.09, 0.45, 0.89). With that normal, e₃₁,f is −0.37 C/m² for a stretch along (x, y, z) = (0.99, 0.08, 0.06), against +0.21 for one across that. Of the −0.37, +0.03 comes from the electrons with the atoms held, and −0.40 from the atoms' shifts, to which the vibration at 180 cm⁻¹ (57% O and 28% Na, by kinetic energy) gives −0.33. The harvesting figure e₃₁,f²/ε is up to 1.2 GPa, with the normal along (x, y, z) = (−0.11, 0.54, 0.83), where the film's relative permittivity is 13.2.", "In size, the largest longitudinal d is 1.6 pC/N, along (x, y, z) = (−0.23, 0.78, 0.58). The largest voltage coefficient g of a plate with electrodes on its faces, which is d over the free crystal's permittivity, both along its normal, is 15.9 mV m/N, along (x, y, z) = (−0.24, 0.82, 0.52). The largest shear coefficient of any cut is 7.0 pC/N in size, with the field along c, and the shear in the plane normal to the field. The crystal isn't polar, so an equal pressure on all sides gives no polarisation."]}, "run_times": {"this_property": ["Our DFT code, r²SCAN DFPT Γ-point phonons, permittivity and Born charges with their ground state (30 atoms, 24 k-points): 18 min on 16 vCPUs (Intel Xeon).", "Our DFT code, r²SCAN single point with Berry-phase polarisation, 5 runs (30 atoms, 5×5×5 k-mesh): 8 to 34 s each on 16 vCPUs, summing to 1.8 min.", "Together these used 5.2 vCPU-hours."]}}